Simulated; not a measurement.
{"formula": "CsH", "space_group": "Fm-3m", "property": "relaxed structure and ground state", "method": {"name": "vdW-DF3-opt2", "program": "VASP 6.6.1", "in_general": "The crystal is relaxed with density functional theory in VASP, a plane-wave PAW code, using vdW-DF3-opt2, a nonlocal van der Waals functional, with spin. DFT starts from a learned potential's guess (PET-MAD or PET-OMat) where that lies near the starting structure, and from the starting structure too where the guess goes far. A few collinear magnetic orders are tried wherever a moment survives, and the relaxation keeps the starting symmetry unless such an order lowers it. All this is at 0 K, for perfectly ordered crystals, without zero-point energy, spin–orbit coupling or a Hubbard U. VASP gives the energies, forces and stresses, and our own optimiser moves the atoms and the cell, with the stress corrected for the finite cutoff."}, "values": {"volume_Å3_per_atom": 30.92, "density_g_per_cm3": 3.6, "formation_energy_eV_per_atom": -0.262, "band_gap_eV": 2.12, "least_direct_gap_eV": 2.12, "magnetic_order": "none"}, "structure": {"cell": {"a": 6.278}, "sites": [["Cs", "4a", 0, 0, 0], ["H", "4b", 0.5, 0.5, 0.5]], "relaxed_in": "vdW-DF3-opt2", "starting_structure": "a measured one from the Crystallography Open Database", "before_relaxation": {"space_group": "Fm-3m", "cell": {"a": 6.376}, "sites": [["Cs", "4a", 0, 0, 0], ["H", "4b", 0.5, 0.5, 0.5]]}}, "measured": ["Measured at an unlisted temperature: a = 6.376 Å (Wyckoff, Crystal Structures, volume 1, 1963; COD 9008622). The relaxed volume is 4.5% smaller."], "notes_on_the_results": {"notes": ["Relaxed CsH: space group Fm-3m, 2 atoms in the primitive cell, 30.92 Å³ per atom, 3.60 g/cm³", "Neighbours: Cs has 6 H at 3.14 Å [CsH₆ octahedron]. H has 6 Cs at 3.14 Å.", "Formation energy: −0.262 eV per atom, from bcc Cs (space group Im-3m) and H₂ molecules.", "Magnetism: no moments survive from a start with parallel spins.", "Band gap (vdW-DF3-opt2): 2.12 eV, direct, at L."]}, "run_times": {"this_calculation": ["VASP, vdW-DF3-opt2 single point, 2 runs (2 atoms): 11 s (4×4×4 k-mesh, spin-polarised, light settings) and 15 s (7×7×7 k-mesh) on 16 vCPUs.", "The learned potential PET-OMat, finite-difference Hessian to precondition DFT's relaxation (2 atoms): 9 s on 4 vCPUs (AMD EPYC).", "VASP, vdW-DF3-opt2 relaxation (2 atoms, 4×4×4 k-mesh, 4 steps): 39 s on 16 vCPUs (Intel Xeon).", "VASP, vdW-DF3-opt2 single point with band energies (2 atoms, 5×5×5 k-mesh, bands at 49 k-points): 15 s on 16 vCPUs (AMD EPYC).", "Together these used 22 vCPU-minutes."]}}